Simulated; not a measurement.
{"formula": "Y2Pt", "space_group": "C2/m", "property": "orbital make-up of the electronic states", "method": {"name": "r²SCAN, with Löwdin's projections of the states", "program": "our DFT code", "known_error": "In our tests on 61 crystals, our DFT code and VASP agreed within 0.05 eV on a centre and 1 point on a share nine times in ten, but another choice of orbitals often changes a share by 10 to 60% of itself, and typically moves a centre by 0.1 eV, or by 0.3 for an early metal's d and 0.7 for a metal's p."}, "notes": ["Our DFT code projects the states on free atoms' orbitals, made orthogonal by Löwdin's method, and our own script averages over energy, so counts and shares are approximate.", "A shell's centre is the mean energy of the middle 80% of its filled states, over all its element's atoms, and its marks are the means around their 10% and 90% points. Its count includes its share of the bonds, so a formally empty shell has one too.", "Energies are from the Fermi level, and states are counted down to −12 eV, or −17 for Y 4d. A shell may have gaps between its marks, so its centre is a mean and needn't be a level. Weight in a distant band can pull a mark far out, and the centre too.", "Densities of states are of both spins, and are converged to about 5%, except beside narrow peaks and in dips. Those at the Fermi level are averaged over about 0.1 eV, so beside a steep edge they take in its tail.", "The rest of the states lies in shells that aren't named, such as most elements' outer s, or in no orbital, as between the atoms. Most metals' empty p shells aren't projected on, so their neighbours' counts and shares take in part of that weight.", "The d shell of Y is wide enough to take in part of the neighbours' states, so its weight in the filled states and at the Fermi level can be too high.", "These states are calculated without spin–orbit coupling, which would split Pt 5d."], "caution": "The crystal's structure or ground state is in some doubt; see the notes after the results.", "values": {"filled_shells": {"Y 4d": {"electrons_per_atom": 2.0, "centre_eV": -1.91, "lower_mark_eV": -4.4, "upper_mark_eV": -0.2}, "Pt 5d": {"electrons_per_atom": 9.0, "centre_eV": -3.69, "lower_mark_eV": -4.4, "upper_mark_eV": -2.8}}, "states_at_the_fermi_level_per_eV_per_atom": 0.66, "mean_states_per_eV_per_atom_in_ranges_from_the_fermi_level": {"−1.5 to 0 eV": 0.65, "−0.3 to 0 eV": 0.78, "0 to 0.3 eV": 0.66, "0 to 1.5 eV": 0.93}, "shares_at_the_fermi_level_percent": {"Y 4d": 74, "Pt 5d": 5, "the rest": 21}, "states_at_the_fermi_level_per_eV_per_atom_of_its_element": {"Y 4d": 0.73, "Pt 5d": 0.11}}, "structure": {"cell": {"a": 12.502, "b": 3.779, "c": 8.124, "beta": 124.67}, "sites": [["Y", "4i", 0.0863, 0, 0.3876], ["Y", "4i", 0.3354, 0, 0.9257], ["Pt", "4i", 0.3687, 0, 0.3061]], "relaxed_in": "r²SCAN", "starting_structure": "a calculated one from the Alexandria database"}, "ground_state": {"method": "r²SCAN", "program": "our DFT code", "energy_above_hull_meV_per_atom": 44, "magnetic_order": "antiferromagnetic", "kind_of_order_is_decided_in_this_method": false}, "notes_on_the_results": {"notes": ["Within 1.5 eV of the Fermi level the density of states, per eV and atom and averaged over about 0.1 eV, is highest (1.39) at the upper end of that range. Within 1.5 eV of the Fermi level it is lowest (0.39) at −1.25 eV.", "The remaining notes are on the crystal's structure and ground state.", "The crystal lies 44 meV per atom above another structure of this formula, one from the Materials Project in space group Pnma.", "The magnetic order is undecided, since the lowest states are too close to rank with confidence. Only some starts reach its moments, and DFT often gives such a metal moments that the real one lacks, so this one's may not be real."]}, "run_times": {"this_property": ["Our DFT code, r²SCAN single point with density of states (12 atoms, 300 k-points, 1,944-point k-mesh for the density of states, spin-polarised): 6.8 min on 16 vCPUs (Intel Xeon)."]}}